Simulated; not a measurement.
{"formula": "SmZrF7", "space_group": "P2_1/c", "property": "band gap", "method": {"name": "HSE06, without phonons or spin–orbit coupling", "program": "our DFT code"}, "notes": ["Real 4f levels can lie within the gap, and absorb light below it.", "Coordinates of k are in the reciprocal axes of the conventional cell.", "The remaining notes are on the crystal's structure and ground state.", "Sm is calculated as trivalent, with its 4f electrons held in the core, so their moment and levels are left out. Its PAW file is pslibrary's, regenerated with an added f projector that was set by agreement with VASP.", "Sm's empty 4f level may really lie below the conduction band, and narrow the gap."], "structure": {"cell": {"a": 9.145, "b": 5.727, "c": 12.311, "beta": 117.97}, "sites": [["Sm", "4e", 0.1862, 0.2423, 0.2663], ["Zr", "4e", 0.2731, 0.7451, 0.0441], ["F", "4e", 0.0253, 0.7391, 0.9428], ["F", "4e", 0.0339, 0.587, 0.733], ["F", "4e", 0.2554, 0.5418, 0.172], ["F", "4e", 0.2689, 0.02, 0.1444], ["F", "4e", 0.28, 0.0474, 0.4541], ["F", "4e", 0.2861, 0.5414, 0.4194], ["F", "4e", 0.4785, 0.2318, 0.3612]], "relaxed_in": "r²SCAN", "starting_structure": "a calculated one from the Materials Project"}, "values": {"band_gap_eV": 8.63, "gap_type": "direct", "valence_top_at": "zone-boundary point k = (0.5, 0, 0)", "conduction_bottom_at": "zone-boundary point k = (0.5, 0, 0)", "least_direct_gap_eV": 8.63}, "ground_state": {"method": "r²SCAN", "program": "our DFT code", "energy_above_hull_meV_per_atom": 21, "band_gap_eV": 7.09, "magnetic_order_without_4f_moments": "none"}, "notes_on_the_results": {"notes": ["The valence bands are as high at Γ, to within 0.01 eV."], "on_the_method": {"known_error": "In our tests on 19 halides to which it gave over 6 eV, HSE06 was 2 eV narrower than the measured gap on average."}}, "run_times": {"this_property": ["Our DFT code, HSE06 single point with band energies (36 atoms, 12 k-points, bands at 6 k-points): 5.7 min on 16 vCPUs (AMD EPYC)."]}}